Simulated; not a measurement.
{"material": "amorphous Ba₂Nd₂O₅ on 4H-SiC", "family": "amorphous insulators on GaN and silicon carbide", "design": {"channel": "4H-SiC", "host": "Nd", "guest": "Ba", "share": 0.5, "nitrogen": 0}, "what": "one periodic stack of amorphous Ba₂Nd₂O₅ and 4H-SiC(0001), with two interfaces", "formula": "Ba18Nd18C120H24O57Si120", "method": "Quenched from the melt with the learned potential PET-MAD, and partly relaxed in r²SCAN (our DFT code) with the channel's inner planes held. The barriers use this stack's line-up, HSE06 edges for the channel, and dielectric-dependent PBE0 edges for the vibrating glass. The channel is two mirrored halves, whose backs are capped with hydrogen and face each other across a gap.", "check_against_measurements": {"summary": "Barriers for holes were compared with 18 photoemission values from three groups, mostly of simple oxides on GaN. A change of insulator within one group's values was 0.63 eV off, against 1.03 eV for predicting no change, but among the metal oxides alone it was hardly better than predicting no change. Barriers for electrons failed the same check (1.6 eV off, no better than no change), and oxynitrides, the interface's own dipole and the other properties are unchecked.", "properties": {"barrier for holes": {"bar": "missed, with an error in a change of 0.63 eV, where 0.5 was allowed and predicting no change gives 1.03", "least_change_taken_as_resolved": "0.65 eV"}}, "failed": {"barrier for electrons": "an error in a change of 1.63 eV, against a bar of 0.50 and 1.60 for predicting no change"}}, "known_limit": "Against 12 measured cases on GaN and SiC, ten of this method's conduction edges were within about 0.8 eV, as often high as low. MgO's was about 3 eV too low, and that of an oxide of Al and Ti 1.5 eV too high. So a change in the barrier for electrons between insulators was no better than predicting none. Where our DFT code holds a lanthanide's 4f shell in the core, it uses pslibrary's PAW files with an added f projector. That projector was set by agreement with VASP, so a repeat in VASP isn't wholly independent.", "caveats": ["The learned potential treated Nd as La. DFT has Nd with its 4f shell in the core, so the edges leave out any 4f levels.", "By our own rule, a cell is partly crystallised if its cations' strongest Bragg peak is over half a perfect crystal's. Glassy ones have 0.15 to 0.4 of it, and some lie between.", "The hybrid's gaps of these glasses can miss those of real films by about 2 eV either way. Silica's is 9.9 eV against a measured 8.9 (Afanas'ev and Stesmans, 2000), and MgO's barriers on GaN are 2.3 eV for holes and 0.1 for electrons, against a measured 1.2 and 2.8 (Supardan and colleagues, 2019)."], "quench_ps": 13.8, "partly_crystallised": false, "strongest_bragg_peak_of_the_cations": 0.42, "barriers_ev": {"electrons": -0.017, "holes": 1.012}, "r2scan_gap_at_one_k_point_ev": 1.202, "largest_force_left_ev_angstrom": 0.098, "structure_from_learned_potential": {"lattice_angstrom": [[9.228, 5.328, 0.0], [-9.228, 5.328, 0.0], [0.0, 0.0, 49.123]], "sites_fractional": [["Si", 0.0049, 0.5089, 0.5584], ["Si", 0.1636, 0.8368, 0.5584], ["Si", 0.9925, 0.0001, 0.5583], ["Si", 0.1651, 0.332, 0.5608], ["Si", 0.3361, 0.6653, 0.5586], ["Si", 0.3354, 0.1682, 0.5598], ["Si", 0.5053, 0.4986, 0.5589], ["Si", 0.6645, 0.8315, 0.5577], ["Si", 0.4988, 0.9967, 0.5601], ["Si", 0.6679, 0.3339, 0.5592], ["Si", 0.8331, 0.6682, 0.547], ["Si", 0.8349, 0.1714, 0.5585], ["C", 0.17, 0.6719, 0.5455], ["C", 0.3337, 0.0007, 0.5463], ["C", 0.1652, 0.1653, 0.5467], ["C", 0.3348, 0.497, 0.5464], ["C", 0.4999, 0.8332, 0.5453], ["C", 0.5016, 0.3321, 0.5456], ["C", 0.6654, 0.667, 0.5438], ["C", 0.8299, 0.0016, 0.5449], ["C", 0.6652, 0.1663, 0.5463], ["C", 0.8339, 0.4999, 0.5447], ["C", 0.9997, 0.8372, 0.5442], ["C", 0.0022, 0.3386, 0.5461], ["Si", 0.168, 0.6677, 0.507], ["Si", 0.3341, 0.0003, 0.5074], ["Si", 0.1667, 0.1672, 0.5076], ["Si", 0.3329, 0.4986, 0.5075], ["Si", 0.4998, 0.8339, 0.507], ["Si", 0.4994, 0.3322, 0.5071], ["Si", 0.6649, 0.6666, 0.5053], ["Si", 0.8326, 0.001, 0.5067], ["Si", 0.6656, 0.1659, 0.5073], ["Si", 0.8331, 0.4983, 0.5056], ["Si", 0.0014, 0.8355, 0.5054], ["Si", 0.0012, 0.3344, 0.5073], ["C", 0.1667, 0.5, 0.4939], ["C", 0.3333, 0.8333, 0.4939], ["C", 0.1667, 1.0, 0.4939], ["C", 0.3333, 0.3333, 0.4939], ["C", 0.5, 0.6667, 0.4939], ["C", 0.5, 0.1667, 0.4939], ["C", 0.6667, 0.5, 0.4939], ["C", 0.8333, 0.8333, 0.4939], ["C", 0.6667, 1.0, 0.4939], ["C", 0.8333, 0.3333, 0.4939], ["C", 0.0, 0.6667, 0.4939], ["C", 0.0, 0.1667, 0.4939], ["Si", 0.1667, 0.5, 0.4554], ["Si", 0.3333, 0.8333, 0.4554], ["Si", 0.1667, 1.0, 0.4554], ["Si", 0.3333, 0.3333, 0.4554], ["Si", 0.5, 0.6667, 0.4554], ["Si", 0.5, 0.1667, 0.4554], ["Si", 0.6667, 0.5, 0.4554], ["Si", 0.8333, 0.8333, 0.4554], ["Si", 0.6667, 1.0, 0.4554], ["Si", 0.8333, 0.3333, 0.4554], ["Si", 0.0, 0.6667, 0.4554], ["Si", 0.0, 0.1667, 0.4554], ["C", 0.1667, 0.6667, 0.4425], ["C", 0.3333, 0.0, 0.4425], ["C", 0.1667, 0.1667, 0.4425], ["C", 0.3333, 0.5, 0.4425], ["C", 0.5, 0.8333, 0.4425], ["C", 0.5, 0.3333, 0.4425], ["C", 0.6667, 0.6667, 0.4425], ["C", 0.8333, 0.0, 0.4425], ["C", 0.6667, 0.1667, 0.4425], ["C", 0.8333, 0.5, 0.4425], ["C", 0.0, 0.8333, 0.4425], ["C", 0.0, 0.3333, 0.4425], ["Si", 0.1667, 0.6667, 0.4041], ["Si", 0.3333, 0.0, 0.4041], ["Si", 0.1667, 0.1667, 0.4041], ["Si", 0.3333, 0.5, 0.4041], ["Si", 0.5, 0.8333, 0.4041], ["Si", 0.5, 0.3333, 0.4041], ["Si", 0.6667, 0.6667, 0.4041], ["Si", 0.8333, 0.0, 0.4041], ["Si", 0.6667, 0.1667, 0.4041], ["Si", 0.8333, 0.5, 0.4041], ["Si", 0.0, 0.8333, 0.4041], ["Si", 0.0, 0.3333, 0.4041], ["C", 1.0, 0.5, 0.3914], ["C", 0.1667, 0.8333, 0.3914], ["C", 0.0, 0.0, 0.3914], ["C", 0.1667, 0.3333, 0.3914], ["C", 0.3333, 0.6667, 0.3914], ["C", 0.3333, 0.1667, 0.3914], ["C", 0.5, 0.5, 0.3914], ["C", 0.6667, 0.8333, 0.3914], ["C", 0.5, 1.0, 0.3914], ["C", 0.6667, 0.3333, 0.3914], ["C", 0.8333, 0.6667, 0.3914], ["C", 0.8333, 0.1667, 0.3914], ["Si", 1.0, 0.5, 0.3528], ["Si", 0.1667, 0.8333, 0.3528], ["Si", 0.0, 0.0, 0.3528], ["Si", 0.1667, 0.3333, 0.3528], ["Si", 0.3333, 0.6667, 0.3528], ["Si", 0.3333, 0.1667, 0.3528], ["Si", 0.5, 0.5, 0.3528], ["Si", 0.6667, 0.8333, 0.3528], ["Si", 0.5, 1.0, 0.3528], ["Si", 0.6667, 0.3333, 0.3528], ["Si", 0.8333, 0.6667, 0.3528], ["Si", 0.8333, 0.1667, 0.3528], ["C", 0.1667, 0.6667, 0.34], ["C", 0.3333, 0.0, 0.34], ["C", 0.1667, 0.1667, 0.34], ["C", 0.3333, 0.5, 0.34], ["C", 0.5, 0.8333, 0.34], ["C", 0.5, 0.3333, 0.34], ["C", 0.6667, 0.6667, 0.34], ["C", 0.8333, 0.0, 0.34], ["C", 0.6667, 0.1667, 0.34], ["C", 0.8333, 0.5, 0.34], ["C", 0.0, 0.8333, 0.34], ["C", 0.0, 0.3333, 0.34], ["H", 0.1667, 0.6667, 0.3182], ["H", 0.3333, 0.0, 0.3182], ["H", 0.1667, 0.1667, 0.3182], ["H", 0.3333, 0.5, 0.3182], ["H", 0.5, 0.8333, 0.3182], ["H", 0.5, 0.3333, 0.3182], ["H", 0.6667, 0.6667, 0.3182], ["H", 0.8333, 0.0, 0.3182], ["H", 0.6667, 0.1667, 0.3182], ["H", 0.8333, 0.5, 0.3182], ["H", 0.0, 0.8333, 0.3182], ["H", 0.0, 0.3333, 0.3182], ["Si", 0.0059, 0.4984, 0.999], ["Si", 0.1643, 0.8301, 0.9983], ["Si", 0.9969, 0.9961, 0.9986], ["Si", 0.1638, 0.331, 0.0119], ["Si", 0.3316, 0.6688, 0.0083], ["Si", 0.3353, 0.1729, 0.9981], ["Si", 0.498, 0.5049, 0.9982], ["Si", 0.668, 0.8338, 0.9984], ["Si", 0.4974, 0.002, 0.997], ["Si", 0.6709, 0.3351, 0.9965], ["Si", 0.8319, 0.6669, 0.9979], ["Si", 0.8309, 0.1629, 0.0004], ["C", 0.1647, 0.6665, 0.0138], ["C", 0.3314, 0.0015, 0.011], ["C", 0.1657, 0.1644, 0.013], ["C", 0.332, 0.5007, 0.0141], ["C", 0.5007, 0.8356, 0.012], ["C", 0.5029, 0.3382, 0.0109], ["C", 0.6652, 0.6669, 0.012], ["C", 0.8327, 0.9979, 0.0128], ["C", 0.6643, 0.166, 0.0117], ["C", 0.8373, 0.5006, 0.0109], ["C", 0.9994, 0.8322, 0.012], ["C", 0.997, 0.3315, 0.0142], ["Si", 0.1653, 0.6672, 0.0522], ["Si", 0.3336, 0.001, 0.0501], ["Si", 0.1663, 0.1643, 0.0521], ["Si", 0.3345, 0.5006, 0.0532], ["Si", 0.5012, 0.8352, 0.0516], ["Si", 0.502, 0.3345, 0.0501], ["Si", 0.6674, 0.6666, 0.0505], ["Si", 0.8328, 0.9986, 0.051], ["Si", 0.6652, 0.1665, 0.0504], ["Si", 0.8334, 0.5001, 0.0501], ["Si", 0.9993, 0.8329, 0.0505], ["Si", 0.9977, 0.3329, 0.0527], ["C", 0.1667, 0.5, 0.064], ["C", 0.3333, 0.8333, 0.064], ["C", 0.1667, 1.0, 0.064], ["C", 0.3333, 0.3333, 0.064], ["C", 0.5, 0.6667, 0.064], ["C", 0.5, 0.1667, 0.064], ["C", 0.6667, 0.5, 0.064], ["C", 0.8333, 0.8333, 0.064], ["C", 0.6667, 1.0, 0.064], ["C", 0.8333, 0.3333, 0.064], ["C", 0.0, 0.6667, 0.064], ["C", 0.0, 0.1667, 0.064], ["Si", 0.1667, 0.5, 0.1025], ["Si", 0.3333, 0.8333, 0.1025], ["Si", 0.1667, 1.0, 0.1025], ["Si", 0.3333, 0.3333, 0.1025], ["Si", 0.5, 0.6667, 0.1025], ["Si", 0.5, 0.1667, 0.1025], ["Si", 0.6667, 0.5, 0.1025], ["Si", 0.8333, 0.8333, 0.1025], ["Si", 0.6667, 1.0, 0.1025], ["Si", 0.8333, 0.3333, 0.1025], ["Si", 0.0, 0.6667, 0.1025], ["Si", 0.0, 0.1667, 0.1025], ["C", 0.1667, 0.6667, 0.1154], ["C", 0.3333, 0.0, 0.1154], ["C", 0.1667, 0.1667, 0.1154], ["C", 0.3333, 0.5, 0.1154], ["C", 0.5, 0.8333, 0.1154], ["C", 0.5, 0.3333, 0.1154], ["C", 0.6667, 0.6667, 0.1154], ["C", 0.8333, 0.0, 0.1154], ["C", 0.6667, 0.1667, 0.1154], ["C", 0.8333, 0.5, 0.1154], ["C", 0.0, 0.8333, 0.1154], ["C", 0.0, 0.3333, 0.1154], ["Si", 0.1667, 0.6667, 0.1538], ["Si", 0.3333, 0.0, 0.1538], ["Si", 0.1667, 0.1667, 0.1538], ["Si", 0.3333, 0.5, 0.1538], ["Si", 0.5, 0.8333, 0.1538], ["Si", 0.5, 0.3333, 0.1538], ["Si", 0.6667, 0.6667, 0.1538], ["Si", 0.8333, 0.0, 0.1538], ["Si", 0.6667, 0.1667, 0.1538], ["Si", 0.8333, 0.5, 0.1538], ["Si", 0.0, 0.8333, 0.1538], ["Si", 0.0, 0.3333, 0.1538], ["C", 1.0, 0.5, 0.1665], ["C", 0.1667, 0.8333, 0.1665], ["C", 0.0, 0.0, 0.1665], ["C", 0.1667, 0.3333, 0.1665], ["C", 0.3333, 0.6667, 0.1665], ["C", 0.3333, 0.1667, 0.1665], ["C", 0.5, 0.5, 0.1665], ["C", 0.6667, 0.8333, 0.1665], ["C", 0.5, 1.0, 0.1665], ["C", 0.6667, 0.3333, 0.1665], ["C", 0.8333, 0.6667, 0.1665], ["C", 0.8333, 0.1667, 0.1665], ["Si", 1.0, 0.5, 0.205], ["Si", 0.1667, 0.8333, 0.205], ["Si", 0.0, 0.0, 0.205], ["Si", 0.1667, 0.3333, 0.205], ["Si", 0.3333, 0.6667, 0.205], ["Si", 0.3333, 0.1667, 0.205], ["Si", 0.5, 0.5, 0.205], ["Si", 0.6667, 0.8333, 0.205], ["Si", 0.5, 1.0, 0.205], ["Si", 0.6667, 0.3333, 0.205], ["Si", 0.8333, 0.6667, 0.205], ["Si", 0.8333, 0.1667, 0.205], ["C", 0.1667, 0.6667, 0.2179], ["C", 0.3333, 0.0, 0.2179], ["C", 0.1667, 0.1667, 0.2179], ["C", 0.3333, 0.5, 0.2179], ["C", 0.5, 0.8333, 0.2179], ["C", 0.5, 0.3333, 0.2179], ["C", 0.6667, 0.6667, 0.2179], ["C", 0.8333, 0.0, 0.2179], ["C", 0.6667, 0.1667, 0.2179], ["C", 0.8333, 0.5, 0.2179], ["C", 0.0, 0.8333, 0.2179], ["C", 0.0, 0.3333, 0.2179], ["H", 0.1667, 0.6667, 0.2396], ["H", 0.3333, 0.0, 0.2396], ["H", 0.1667, 0.1667, 0.2396], ["H", 0.3333, 0.5, 0.2396], ["H", 0.5, 0.8333, 0.2396], ["H", 0.5, 0.3333, 0.2396], ["H", 0.6667, 0.6667, 0.2396], ["H", 0.8333, 0.0, 0.2396], ["H", 0.6667, 0.1667, 0.2396], ["H", 0.8333, 0.5, 0.2396], ["H", 0.0, 0.8333, 0.2396], ["H", 0.0, 0.3333, 0.2396], ["Nd", 0.7057, 0.1344, 0.9305], ["O", 0.1444, 0.6759, 0.7148], ["O", 0.6171, 0.5986, 0.7685], ["O", 0.9338, 0.3133, 0.7205], ["Nd", 0.7656, 0.9865, 0.6208], ["O", 0.762, 0.8937, 0.7263], ["Ba", 0.4006, 0.7232, 0.9397], ["O", 0.598, 0.8799, 0.9064], ["O", 0.8506, 0.1747, 0.9682], ["Ba", 0.4025, 0.574, 0.7952], ["O", 0.8809, 0.3622, 0.9064], ["O", 0.8907, 0.5313, 0.6503], ["O", 0.54, 0.51, 0.5909], ["O", 0.1734, 0.9175, 0.7732], ["O", 0.7358, 0.5361, 0.9038], ["O", 0.5527, 0.1606, 0.8989], ["Nd", 0.5958, 0.3734, 0.7657], ["Ba", 0.9232, 0.0704, 0.6915], ["O", 0.1546, 0.5825, 0.7868], ["Ba", 0.4238, 0.5596, 0.8698], ["O", 0.6796, 0.3367, 0.9634], ["O", 0.3036, 0.9737, 0.8418], ["O", 0.8301, 0.2226, 0.8488], ["O", 0.4768, 0.7821, 0.8357], ["Ba", 0.7327, 0.3464, 0.6895], ["O", 0.2776, 0.9792, 0.6483], ["O", 0.5071, 0.223, 0.7268], ["O", 0.3373, 0.4009, 0.7184], ["Ba", 0.8213, 0.9862, 0.8325], ["Nd", 0.9284, 0.5772, 0.9334], ["Nd", 0.1415, 0.0709, 0.6248], ["O", 0.0011, 0.8138, 0.9114], ["O", 0.4648, 0.518, 0.9666], ["O", 0.1861, 0.3801, 0.8405], ["O", 0.9026, 0.9132, 0.6477], ["O", 0.1942, 0.5719, 0.6451], ["Ba", 0.1764, 0.4733, 0.6929], ["Ba", 0.3646, 0.4745, 0.6262], ["O", 0.8408, 0.178, 0.5917], ["Ba", 0.8894, 0.8152, 0.7617], ["O", 0.3395, 0.6627, 0.5914], ["Ba", 0.0297, 0.7703, 0.6815], ["Nd", 0.2838, 0.1949, 0.8357], ["O", 0.3447, 0.1726, 0.5932], ["O", 0.9546, 0.5715, 0.8476], ["Nd", 0.0767, 0.8109, 0.8674], ["Nd", 0.3329, 0.2215, 0.6911], ["O", 0.269, 0.8071, 0.894], ["Ba", 0.7341, 0.0798, 0.7579], ["Ba", 0.6008, 0.6285, 0.7173], ["O", 0.0037, 0.0037, 0.9658], ["Nd", 0.2641, 0.7782, 0.6204], ["O", 0.6605, 0.811, 0.5904], ["Ba", 0.1137, 0.2843, 0.9502], ["Ba", 0.2587, 0.9879, 0.9311], ["Nd", 0.8301, 0.8697, 0.93], ["Nd", 0.9829, 0.4197, 0.8189], ["Ba", 0.8076, 0.6336, 0.612], ["O", 0.4932, 0.9924, 0.9641], ["O", 0.323, 0.1881, 0.9658], ["O", 0.4822, 0.3597, 0.8586], ["O", 0.1568, 0.3238, 0.594], ["O", 0.6628, 0.8395, 0.9658], ["O", 0.5168, 0.3315, 0.6578], ["O", 0.247, 0.4229, 0.9074], ["O", 0.6876, 0.3485, 0.5922], ["O", 0.0382, 0.4925, 0.9671], ["Nd", 0.0275, 0.2856, 0.8823], ["O", 0.0023, 0.535, 0.5911], ["Nd", 0.9632, 0.3849, 0.6263], ["O", 0.1596, 0.8002, 0.9662], ["O", 0.3791, 0.3023, 0.792], ["O", 0.4946, 0.9877, 0.5938], ["Nd", 0.7144, 0.3742, 0.8717], ["Nd", 0.2928, 0.8392, 0.8014], ["O", 0.7458, 0.1707, 0.648], ["O", 0.8266, 0.671, 0.965], ["O", 0.1683, 0.2428, 0.6595], ["O", 0.1397, 0.8428, 0.5912], ["O", 0.8016, 0.5533, 0.7284], ["O", 0.9227, 0.1076, 0.9149], ["O", 0.8074, 0.3674, 0.7816], ["Ba", 0.1696, 0.1687, 0.7595], ["O", 0.4674, 0.9071, 0.7712], ["Nd", 0.9869, 0.5163, 0.7473], ["Nd", 0.4762, 0.9407, 0.8708], ["Nd", 0.535, 0.1865, 0.625], ["O", 0.967, 0.9824, 0.5911], ["O", 0.9159, 0.0487, 0.7856], ["Ba", 0.33, 0.9331, 0.7316], ["Ba", 0.5073, 0.379, 0.9299], ["O", 0.051, 0.0183, 0.855], ["O", 0.129, 0.0231, 0.712]]}, "structure_after_r2scan": {"lattice_angstrom": [[9.228, 5.328, 0.0], [-9.228, 5.328, 0.0], [0.0, 0.0, 49.123]], "sites_fractional": [["Si", 0.0045, 0.5074, 0.5584], ["Si", 0.164, 0.8352, 0.5585], ["Si", 0.9961, 0.0026, 0.5584], ["Si", 0.1633, 0.3328, 0.5602], ["Si", 0.3388, 0.6626, 0.558], ["Si", 0.3349, 0.1679, 0.5602], ["Si", 0.5056, 0.4981, 0.5587], ["Si", 0.6658, 0.8324, 0.558], ["Si", 0.4958, 0.9929, 0.5595], ["Si", 0.6655, 0.3303, 0.5593], ["Si", 0.8326, 0.6681, 0.5483], ["Si", 0.8336, 0.1691, 0.5584], ["C", 0.1709, 0.6705, 0.5457], ["C", 0.3322, 0.0002, 0.5462], ["C", 0.1666, 0.1668, 0.5466], ["C", 0.3347, 0.4951, 0.5458], ["C", 0.5006, 0.8319, 0.545], ["C", 0.501, 0.3309, 0.5456], ["C", 0.6658, 0.6672, 0.5439], ["C", 0.8317, 0.0012, 0.5451], ["C", 0.6639, 0.1638, 0.5462], ["C", 0.8329, 0.4995, 0.5453], ["C", 0.9997, 0.8363, 0.5447], ["C", 0.9999, 0.3374, 0.5458], ["Si", 0.1684, 0.6675, 0.5072], ["Si", 0.3337, 0.0001, 0.5075], ["Si", 0.167, 0.1674, 0.5077], ["Si", 0.333, 0.498, 0.5074], ["Si", 0.5002, 0.8337, 0.5069], ["Si", 0.4991, 0.3316, 0.5073], ["Si", 0.6652, 0.6667, 0.5055], ["Si", 0.8329, 0.0009, 0.5069], ["Si", 0.6651, 0.1653, 0.5074], ["Si", 0.8327, 0.4984, 0.5059], ["Si", 0.001, 0.8351, 0.5057], ["Si", 0.0007, 0.3343, 0.5073], ["C", 0.1667, 0.5, 0.4939], ["C", 0.3333, 0.8333, 0.4939], ["C", 0.1667, 1.0, 0.4939], ["C", 0.3333, 0.3333, 0.4939], ["C", 0.5, 0.6667, 0.4939], ["C", 0.5, 0.1667, 0.4939], ["C", 0.6667, 0.5, 0.4939], ["C", 0.8333, 0.8333, 0.4939], ["C", 0.6667, 1.0, 0.4939], ["C", 0.8333, 0.3333, 0.4939], ["C", 0.0, 0.6667, 0.4939], ["C", 0.0, 0.1667, 0.4939], ["Si", 0.1667, 0.5, 0.4554], ["Si", 0.3333, 0.8333, 0.4554], ["Si", 0.1667, 1.0, 0.4554], ["Si", 0.3333, 0.3333, 0.4554], ["Si", 0.5, 0.6667, 0.4554], ["Si", 0.5, 0.1667, 0.4554], ["Si", 0.6667, 0.5, 0.4554], ["Si", 0.8333, 0.8333, 0.4554], ["Si", 0.6667, 1.0, 0.4554], ["Si", 0.8333, 0.3333, 0.4554], ["Si", 0.0, 0.6667, 0.4554], ["Si", 0.0, 0.1667, 0.4554], ["C", 0.1667, 0.6667, 0.4425], ["C", 0.3333, 0.0, 0.4425], ["C", 0.1667, 0.1667, 0.4425], ["C", 0.3333, 0.5, 0.4425], ["C", 0.5, 0.8333, 0.4425], ["C", 0.5, 0.3333, 0.4425], ["C", 0.6667, 0.6667, 0.4425], ["C", 0.8333, 0.0, 0.4425], ["C", 0.6667, 0.1667, 0.4425], ["C", 0.8333, 0.5, 0.4425], ["C", 0.0, 0.8333, 0.4425], ["C", 0.0, 0.3333, 0.4425], ["Si", 0.1667, 0.6667, 0.4041], ["Si", 0.3333, 0.0, 0.4041], ["Si", 0.1667, 0.1667, 0.4041], ["Si", 0.3333, 0.5, 0.4041], ["Si", 0.5, 0.8333, 0.4041], ["Si", 0.5, 0.3333, 0.4041], ["Si", 0.6667, 0.6667, 0.4041], ["Si", 0.8333, 0.0, 0.4041], ["Si", 0.6667, 0.1667, 0.4041], ["Si", 0.8333, 0.5, 0.4041], ["Si", 0.0, 0.8333, 0.4041], ["Si", 0.0, 0.3333, 0.4041], ["C", 1.0, 0.5, 0.3914], ["C", 0.1667, 0.8333, 0.3914], ["C", 0.0, 0.0, 0.3914], ["C", 0.1667, 0.3333, 0.3914], ["C", 0.3333, 0.6667, 0.3914], ["C", 0.3333, 0.1667, 0.3914], ["C", 0.5, 0.5, 0.3914], ["C", 0.6667, 0.8333, 0.3914], ["C", 0.5, 1.0, 0.3914], ["C", 0.6667, 0.3333, 0.3914], ["C", 0.8333, 0.6667, 0.3914], ["C", 0.8333, 0.1667, 0.3914], ["Si", 1.0, 0.5, 0.3528], ["Si", 0.1667, 0.8333, 0.3528], ["Si", 0.0, 0.0, 0.3528], ["Si", 0.1667, 0.3333, 0.3528], ["Si", 0.3333, 0.6667, 0.3528], ["Si", 0.3333, 0.1667, 0.3528], ["Si", 0.5, 0.5, 0.3528], ["Si", 0.6667, 0.8333, 0.3528], ["Si", 0.5, 1.0, 0.3528], ["Si", 0.6667, 0.3333, 0.3528], ["Si", 0.8333, 0.6667, 0.3528], ["Si", 0.8333, 0.1667, 0.3528], ["C", 0.1667, 0.6667, 0.34], ["C", 0.3333, 0.0, 0.34], ["C", 0.1667, 0.1667, 0.34], ["C", 0.3333, 0.5, 0.34], ["C", 0.5, 0.8333, 0.34], ["C", 0.5, 0.3333, 0.34], ["C", 0.6667, 0.6667, 0.34], ["C", 0.8333, 0.0, 0.34], ["C", 0.6667, 0.1667, 0.34], ["C", 0.8333, 0.5, 0.34], ["C", 0.0, 0.8333, 0.34], ["C", 0.0, 0.3333, 0.34], ["H", 0.1667, 0.6667, 0.3182], ["H", 0.3333, 0.0, 0.3182], ["H", 0.1667, 0.1667, 0.3182], ["H", 0.3333, 0.5, 0.3182], ["H", 0.5, 0.8333, 0.3182], ["H", 0.5, 0.3333, 0.3182], ["H", 0.6667, 0.6667, 0.3182], ["H", 0.8333, 0.0, 0.3182], ["H", 0.6667, 0.1667, 0.3182], ["H", 0.8333, 0.5, 0.3182], ["H", 0.0, 0.8333, 0.3182], ["H", 0.0, 0.3333, 0.3182], ["Si", 0.0065, 0.4981, 0.9989], ["Si", 0.1654, 0.8296, 0.9985], ["Si", 0.9967, 0.9949, 0.9986], ["Si", 0.1641, 0.3307, 0.0106], ["Si", 0.3315, 0.668, 0.0088], ["Si", 0.3348, 0.1699, 0.9981], ["Si", 0.4983, 0.5028, 0.9981], ["Si", 0.6693, 0.8326, 0.9981], ["Si", 0.4988, 0.0018, 0.9966], ["Si", 0.6717, 0.3356, 0.9963], ["Si", 0.8325, 0.6666, 0.9979], ["Si", 0.831, 0.1624, 0.9999], ["C", 0.1652, 0.6657, 0.014], ["C", 0.3327, 0.0004, 0.0111], ["C", 0.1658, 0.1641, 0.0128], ["C", 0.3325, 0.5, 0.0142], ["C", 0.5011, 0.8345, 0.0116], ["C", 0.5025, 0.3363, 0.0108], ["C", 0.6654, 0.6657, 0.0119], ["C", 0.8327, 0.9975, 0.0126], ["C", 0.665, 0.166, 0.0114], ["C", 0.8377, 0.5006, 0.011], ["C", 1.0, 0.8318, 0.012], ["C", 0.9974, 0.3308, 0.0141], ["Si", 0.1652, 0.6669, 0.0522], ["Si", 0.334, 0.0009, 0.05], ["Si", 0.1659, 0.1642, 0.0519], ["Si", 0.3344, 0.5003, 0.0533], ["Si", 0.5011, 0.835, 0.0514], ["Si", 0.5022, 0.3342, 0.0498], ["Si", 0.6675, 0.6663, 0.0503], ["Si", 0.8328, 0.9983, 0.0507], ["Si", 0.6652, 0.1665, 0.05], ["Si", 0.8338, 0.5001, 0.0499], ["Si", 0.9994, 0.8329, 0.0504], ["Si", 0.9976, 0.3324, 0.0524], ["C", 0.1667, 0.5, 0.064], ["C", 0.3333, 0.8333, 0.064], ["C", 0.1667, 1.0, 0.064], ["C", 0.3333, 0.3333, 0.064], ["C", 0.5, 0.6667, 0.064], ["C", 0.5, 0.1667, 0.064], ["C", 0.6667, 0.5, 0.064], ["C", 0.8333, 0.8333, 0.064], ["C", 0.6667, 1.0, 0.064], ["C", 0.8333, 0.3333, 0.064], ["C", 0.0, 0.6667, 0.064], ["C", 0.0, 0.1667, 0.064], ["Si", 0.1667, 0.5, 0.1025], ["Si", 0.3333, 0.8333, 0.1025], ["Si", 0.1667, 1.0, 0.1025], ["Si", 0.3333, 0.3333, 0.1025], ["Si", 0.5, 0.6667, 0.1025], ["Si", 0.5, 0.1667, 0.1025], ["Si", 0.6667, 0.5, 0.1025], ["Si", 0.8333, 0.8333, 0.1025], ["Si", 0.6667, 1.0, 0.1025], ["Si", 0.8333, 0.3333, 0.1025], ["Si", 0.0, 0.6667, 0.1025], ["Si", 0.0, 0.1667, 0.1025], ["C", 0.1667, 0.6667, 0.1154], ["C", 0.3333, 0.0, 0.1154], ["C", 0.1667, 0.1667, 0.1154], ["C", 0.3333, 0.5, 0.1154], ["C", 0.5, 0.8333, 0.1154], ["C", 0.5, 0.3333, 0.1154], ["C", 0.6667, 0.6667, 0.1154], ["C", 0.8333, 0.0, 0.1154], ["C", 0.6667, 0.1667, 0.1154], ["C", 0.8333, 0.5, 0.1154], ["C", 0.0, 0.8333, 0.1154], ["C", 0.0, 0.3333, 0.1154], ["Si", 0.1667, 0.6667, 0.1538], ["Si", 0.3333, 0.0, 0.1538], ["Si", 0.1667, 0.1667, 0.1538], ["Si", 0.3333, 0.5, 0.1538], ["Si", 0.5, 0.8333, 0.1538], ["Si", 0.5, 0.3333, 0.1538], ["Si", 0.6667, 0.6667, 0.1538], ["Si", 0.8333, 0.0, 0.1538], ["Si", 0.6667, 0.1667, 0.1538], ["Si", 0.8333, 0.5, 0.1538], ["Si", 0.0, 0.8333, 0.1538], ["Si", 0.0, 0.3333, 0.1538], ["C", 1.0, 0.5, 0.1665], ["C", 0.1667, 0.8333, 0.1665], ["C", 0.0, 0.0, 0.1665], ["C", 0.1667, 0.3333, 0.1665], ["C", 0.3333, 0.6667, 0.1665], ["C", 0.3333, 0.1667, 0.1665], ["C", 0.5, 0.5, 0.1665], ["C", 0.6667, 0.8333, 0.1665], ["C", 0.5, 1.0, 0.1665], ["C", 0.6667, 0.3333, 0.1665], ["C", 0.8333, 0.6667, 0.1665], ["C", 0.8333, 0.1667, 0.1665], ["Si", 1.0, 0.5, 0.205], ["Si", 0.1667, 0.8333, 0.205], ["Si", 0.0, 0.0, 0.205], ["Si", 0.1667, 0.3333, 0.205], ["Si", 0.3333, 0.6667, 0.205], ["Si", 0.3333, 0.1667, 0.205], ["Si", 0.5, 0.5, 0.205], ["Si", 0.6667, 0.8333, 0.205], ["Si", 0.5, 1.0, 0.205], ["Si", 0.6667, 0.3333, 0.205], ["Si", 0.8333, 0.6667, 0.205], ["Si", 0.8333, 0.1667, 0.205], ["C", 0.1667, 0.6667, 0.2179], ["C", 0.3333, 0.0, 0.2179], ["C", 0.1667, 0.1667, 0.2179], ["C", 0.3333, 0.5, 0.2179], ["C", 0.5, 0.8333, 0.2179], ["C", 0.5, 0.3333, 0.2179], ["C", 0.6667, 0.6667, 0.2179], ["C", 0.8333, 0.0, 0.2179], ["C", 0.6667, 0.1667, 0.2179], ["C", 0.8333, 0.5, 0.2179], ["C", 0.0, 0.8333, 0.2179], ["C", 0.0, 0.3333, 0.2179], ["H", 0.1667, 0.6667, 0.2396], ["H", 0.3333, 0.0, 0.2396], ["H", 0.1667, 0.1667, 0.2396], ["H", 0.3333, 0.5, 0.2396], ["H", 0.5, 0.8333, 0.2396], ["H", 0.5, 0.3333, 0.2396], ["H", 0.6667, 0.6667, 0.2396], ["H", 0.8333, 0.0, 0.2396], ["H", 0.6667, 0.1667, 0.2396], ["H", 0.8333, 0.5, 0.2396], ["H", 0.0, 0.8333, 0.2396], ["H", 0.0, 0.3333, 0.2396], ["Nd", 0.7066, 0.112, 0.9295], ["O", 0.1512, 0.6345, 0.7161], ["O", 0.6103, 0.5474, 0.7698], ["O", 0.9425, 0.2763, 0.7229], ["Nd", 0.7972, 0.9849, 0.6199], ["O", 0.787, 0.8559, 0.7293], ["Ba", 0.4019, 0.714, 0.9396], ["O", 0.6086, 0.8702, 0.9076], ["O", 0.8501, 0.1745, 0.9677], ["Ba", 0.3915, 0.5143, 0.7955], ["O", 0.8787, 0.3488, 0.9086], ["O", 0.8882, 0.505, 0.6509], ["O", 0.5411, 0.51, 0.5906], ["O", 0.1761, 0.8731, 0.7747], ["O", 0.7238, 0.5124, 0.9048], ["O", 0.5565, 0.1361, 0.898], ["Nd", 0.6066, 0.3321, 0.7665], ["Ba", 0.9431, 0.0265, 0.6926], ["O", 0.161, 0.5524, 0.7884], ["Ba", 0.4161, 0.5282, 0.8683], ["O", 0.6831, 0.3438, 0.9633], ["O", 0.3122, 0.9418, 0.8419], ["O", 0.8327, 0.2142, 0.8513], ["O", 0.4627, 0.7517, 0.8373], ["Ba", 0.7403, 0.3103, 0.6902], ["O", 0.2989, 0.9542, 0.6458], ["O", 0.509, 0.1951, 0.7272], ["O", 0.3537, 0.3849, 0.7132], ["Ba", 0.8445, 0.9786, 0.8363], ["Nd", 0.9095, 0.5574, 0.9347], ["Nd", 0.1514, 0.0324, 0.6252], ["O", 0.9957, 0.7893, 0.9119], ["O", 0.4609, 0.5117, 0.9666], ["O", 0.1686, 0.3545, 0.8418], ["O", 0.9126, 0.8829, 0.6463], ["O", 0.1898, 0.5529, 0.6445], ["Ba", 0.1736, 0.434, 0.6917], ["Ba", 0.3552, 0.4426, 0.6251], ["O", 0.8381, 0.1723, 0.5915], ["Ba", 0.8836, 0.76, 0.7682], ["O", 0.3487, 0.6531, 0.5906], ["Ba", 0.0566, 0.7338, 0.6808], ["Nd", 0.2941, 0.1512, 0.8364], ["O", 0.342, 0.1712, 0.5939], ["O", 0.9501, 0.5517, 0.8492], ["Nd", 0.0835, 0.7826, 0.8688], ["Nd", 0.3477, 0.1987, 0.6909], ["O", 0.2749, 0.7898, 0.8958], ["Ba", 0.7517, 0.0439, 0.7595], ["Ba", 0.6162, 0.5892, 0.7188], ["O", 0.0027, 0.9998, 0.9657], ["Nd", 0.2636, 0.7568, 0.6176], ["O", 0.6672, 0.8175, 0.5907], ["Ba", 0.1115, 0.2789, 0.9499], ["Ba", 0.2561, 0.9754, 0.9306], ["Nd", 0.8368, 0.8611, 0.9313], ["Nd", 0.9828, 0.4022, 0.8207], ["Ba", 0.7994, 0.6085, 0.6143], ["O", 0.4983, 0.9929, 0.9636], ["O", 0.3197, 0.1785, 0.9658], ["O", 0.4818, 0.3266, 0.8596], ["O", 0.1488, 0.3304, 0.5933], ["O", 0.6666, 0.8378, 0.9653], ["O", 0.5302, 0.2991, 0.6589], ["O", 0.2473, 0.4154, 0.9078], ["O", 0.6818, 0.3375, 0.5924], ["O", 0.0392, 0.4922, 0.9671], ["Nd", 0.0246, 0.2847, 0.884], ["O", 0.0037, 0.5322, 0.5914], ["Nd", 0.9655, 0.3731, 0.6243], ["O", 0.163, 0.7987, 0.9666], ["O", 0.3797, 0.2517, 0.7933], ["O", 0.4814, 0.9737, 0.5928], ["Nd", 0.7132, 0.3518, 0.8733], ["Nd", 0.3082, 0.8035, 0.8028], ["O", 0.7531, 0.1539, 0.6458], ["O", 0.8268, 0.6711, 0.965], ["O", 0.177, 0.2029, 0.6583], ["O", 0.1411, 0.837, 0.5916], ["O", 0.8047, 0.5028, 0.7332], ["O", 0.925, 0.095, 0.9141], ["O", 0.8165, 0.335, 0.7837], ["Ba", 0.1715, 0.1073, 0.7609], ["O", 0.4833, 0.8895, 0.7728], ["Nd", 0.994, 0.4756, 0.7488], ["Nd", 0.4763, 0.9157, 0.8718], ["Nd", 0.5456, 0.1632, 0.6244], ["O", 0.9828, 0.9937, 0.5914], ["O", 0.9237, 0.0039, 0.7888], ["Ba", 0.3361, 0.898, 0.7334], ["Ba", 0.4971, 0.3636, 0.9297], ["O", 0.0652, 0.9813, 0.8547], ["O", 0.1533, 0.9905, 0.7104]]}, "definitions": "The barrier for holes is the channel's valence edge less the insulator's, and that for electrons is the insulator's conduction edge less the channel's. By our own rule, the glass's valence edge passes over one filled level for every 20 anions, which in oxides usually puts it 0.2 to 0.7 eV under the highest, and with nitrogen can put it further. Its conduction edge passes over up to as many empty levels that are spread over fewer than ten atoms.", "run_times": ["r²SCAN and HSE06 on the channel's crystal in our DFT code (8 atoms): 8 s on 16 vCPUs (Intel Xeon).", "melt, quench and vibrations of the glass with PET-MAD, 6 runs (90 atoms): 1,084 to 1,585 s each on 4 vCPUs (AMD EPYC).", "r²SCAN relaxation of the glass in our DFT code, 6 runs (90 atoms): 203 to 936 s each on 16 vCPUs (AMD EPYC, Intel Xeon).", "levels of the glass in our DFT code, once with HSE06 and twice with dielectric-dependent PBE0, 6 runs (90 atoms): 260 to 542 s each on 16 vCPUs (AMD EPYC).", "melt and quench of the insulator on the channel with PET-MAD, 10 runs (261 atoms): 776 to 1,365 s each on 16 vCPUs (AMD EPYC, Intel Xeon).", "r²SCAN relaxation of the stack in our DFT code, 10 runs (357 atoms): 245 to 830 s each on 16 vCPUs (AMD EPYC, Intel Xeon)."]}